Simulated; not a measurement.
{"formula": "Na2Th(PO4)2", "space_group": "C2/c", "property": "vacancy", "of": {"defect": "P vacancy", "site": ["P", "8f", 0.1798, 0.3106, 0.1495], "charge": 0}, "method": {"name": "r²SCAN supercell, relaxed in a fixed cell", "program": "dft", "known_error": "In 25 pure metals the vacancy's energy was 0.3 eV from the measured one on average and up to 1.1 eV off, and five vacancies other than O's in compounds with a gap were 0.2 to 1.1 eV too low; no alloy or metallic compound was checked, and of magnetic compounds only two oxides, whose O vacancies were 0.3 and 0.9 eV too high."}, "notes": ["It is in a supercell of 104 atoms that repeats every 9.3 Å.", "In the compound the chemical potential of P is at most its element's, and wherever it is lower, the vacancy costs less by as much.", "Only the neutral defect was calculated, though in a crystal with a gap a charged one may cost less.", "An element's sites are numbered in the order in which the structure lists them.", "The values leave out spin–orbit coupling.", "The remaining notes are on the crystal's structure and ground state.", "The gap in r²SCAN is typically 20 to 30% too narrow, by our tests.", "With spin–orbit coupling a gap in r²SCAN is usually too narrow, so it needn't be nearer the real one than the gap without."], "caution": "The crystal's structure or ground state is in some doubt; see the notes after the results.", "values": {"formation_energy_with_its_atom_put_in_its_element_eV": 11.85, "the_same_with_no_atom_moved_eV": 16.47, "element_as": "black P (space group Cmce; measured enthalpies usually start from red P or else from white P, which lies higher)", "change_of_net_moment_muB": 1.0}, "structure": {"cell": {"a": 7.038, "b": 21.792, "c": 9.084, "beta": 111.24}, "sites": [["Na", "8f", 0.1072, 0.1891, 0.458], ["Na", "8f", 0.1262, 0.4372, 0.4954], ["Th", "4e", 0, 0.7029, 0.25], ["Th", "4e", 0, 0.9271, 0.25], ["P", "8f", 0.1798, 0.3106, 0.1495], ["P", "8f", 0.186, 0.0658, 0.1247], ["O", "8f", 0.0238, 0.3109, 0.4915], ["O", "8f", 0.035, 0.0809, 0.482], ["O", "8f", 0.1425, 0.1945, 0.9137], ["O", "8f", 0.1986, 0.2527, 0.2523], ["O", "8f", 0.2015, 0.0106, 0.233], ["O", "8f", 0.2088, 0.3687, 0.2491], ["O", "8f", 0.2219, 0.3785, 0.768], ["O", "8f", 0.2044, 0.4474, -0.0089]], "relaxed_in": "r²SCAN", "starting_structure": "a measured one from the Crystallography Open Database"}, "ground_state": {"method": "r²SCAN", "program": "dft", "energy_above_hull_meV_per_atom": 0, "magnetic_order": "none"}, "notes_on_the_results": {"notes": ["Of the sites that DFT relaxed, the cheapest is P1.", "Relaxing moves the nearest atoms: 4 O by between 0.76 Å inwards and 0.41 Å outwards. That counts only the distance from the site, and the whole move is up to 1.50 Å. The distances that shorten by 0.4 Å or more, to under 3.6 Å, are 1 O–Th from 2.67 to 2.25 Å, 1 O–Th from 3.18 to 2.27 Å, 2 O–Th from 3.03 to 2.60 Å, 2 O–O from 2.53 to 1.34 Å, 2 Na–O from 2.88 to 2.47 Å, 1 O–Th from 3.91 to 3.15 Å and 7 more, which may include new bonds.", "The crystal's gap in r²SCAN is 5.62 eV, and the vacancy leaves 1.0 empty states in it, about 1.6 eV above the valence band, and 1.0 empty states in it, about 5.2 eV above the valence band. Further empty levels lie down to about 0.3 eV under the conduction band, and its filled levels lie up to about 0.2 eV above the valence band.", "A learned potential (PET-OMat) gave DFT its first guess. It also pushed the atoms around this vacancy to look for other minima, and the lowest that it reached in that way led DFT to a higher form. Ten further starting structures for DFT, on one of the sites, had a new bond or two between the vacancy's anions, or one anion moved into the empty site. Those gave no clearly lower form. Also relaxed: P1 from the undistorted crystal, 0.21 eV higher (its largest move is O's 1.84 Å, its shortest new contact is O–O at 1.32 Å and its highest filled level lies about 1.4 eV above the valence band); P1 from a pushed guess, 0.32 eV higher (its largest move is O's 1.59 Å, its shortest new contact is O–O at 1.33 Å and its highest filled level lies about 0.4 eV above the valence band); P1 from a starting structure with bonded anions, 0.43 eV higher (its largest move is O's 1.29 Å, its shortest new contact is O–O at 1.32 Å and its highest filled level lies about 1.4 eV above the valence band); P1 from a starting structure with an anion in the empty site, 0.75 eV higher; P1 from a starting structure with an anion in the empty site, 0.83 eV higher; P1 from a starting structure with an anion in the empty site, 1.09 eV higher. A further site was relaxed only with that potential, which puts P2 higher, though it can misrank them.", "The remaining notes are on the crystal's structure and ground state.", "The ground state's band edges weren't searched for again with spin–orbit coupling, so its gap with that may be too wide."]}, "run_times": {"this_property": ["The learned potential PET-OMat, relaxations of a supercell with a vacancy (103 atoms, 2 defect positions): 3.9 min on 16 vCPUs (AMD EPYC).", "r²SCAN relaxation in a fixed cell, 27 runs (6 k-points): from 50 s (103 atoms, spin-polarised, 8 steps) to 4.3 min (103 atoms, 16 steps) on 16 vCPUs, summing to 48 min.", "r²SCAN single point, 30 runs: from 11 s (52 atoms, 24 k-points) to 1.9 min (103 atoms, 6 k-points, spin-polarised) on 16 vCPUs, summing to 24 min.", "r²SCAN single point (52 atoms, 12 k-points): 42 s on 4 vCPUs (Intel Xeon).", "Together these used 20 vCPU-hours.", "Its runs, timed or not, include those on the perfect crystal, but not any shared ones behind its element's energy."]}}